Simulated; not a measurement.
{"formula": "CaLaSn", "space_group": "P4/nmm", "property": "magnetic ground state among collinear orders", "method": {"name": "r²SCAN", "program": "dft", "known_error": "On metals with no moment on V to Ni or in an f shell in our tests, it told rightly whether a magnet has a net moment or is an antiferromagnet in 4 of 7, gave moments to 7 of 18 that have no magnetic order, and made weak magnets' moments several times too large. Its competing phases and elements may have used any of our builds. Put on one zero, their energies agreed within 0.13 meV per atom in nine of ten, but about one magnetic run in fifty ended in another state."}, "notes": ["The moments are spins alone, and a site's is that within a sphere whose radius is about 0.4 of its atom's shortest bond.", "The values with spin–orbit coupling rest on a further run, with no atom moved and the spins started along c. All the others leave it out.", "The polarisation is averaged over about 0.1 eV.", "r²SCAN can give a metal moments that are too large, or that the real one lacks, and can choose the wrong order."], "caution": "Some of these results are doubtful; see the notes after them.", "structure": {"origin_choice": 2, "cell": {"a": 4.768, "c": 8.785}, "sites": [["Ca", "2a", 0.75, 0.25, 0], ["La", "2c", 0.25, 0.25, 0.361], ["Sn", "2c", 0.25, 0.25, 0.7401]], "relaxed_in": "r²SCAN", "starting_structure": "a calculated one from the Alexandria database"}, "values": {"magnetic_order": "ferromagnetic", "kind_of_order_is_decided_in_this_method": true, "net_moment_μB_per_formula_unit": 1.02, "magnetisation_T": 0.12, "site_moments_μB": {"Ca": 0.14, "La": 0.26, "Sn": -0.07}, "spin_polarisation_at_fermi_level_percent": 90, "with_spin_orbit": {"sizes_of_spin_moments_μB": {"La": 0.26}, "net_spin_moment_μB_per_formula_unit": 1.02}, "without_it_on_the_same_k_points": {"sizes_of_spin_moments_μB": {"La": 0.26}, "net_spin_moment_μB_per_formula_unit": 1.02}, "list_of_orders": [{"order": "parallel spins", "energy_meV_per_magnetic_atom": 0}, {"order": "spins opposed in none of the Ca–Ca pairs at 3.37 Å, 1/4 of the La–La pairs at 4.16 Å and 1/4 at 7.18 Å", "energy_meV_per_magnetic_atom": 57}, {"order": "spins opposed in none of the Ca–Ca pairs at 3.37 Å, all of the La–La pairs at 4.16 Å and none at 7.18 Å (0.1 μB on La)", "energy_meV_per_magnetic_atom": 69}]}, "ground_state": {"method": "r²SCAN", "program": "dft", "energy_above_hull_meV_per_atom": 20}, "notes_on_the_results": {"notes": ["By their coarse meshes of k-points, the list's energies can be several meV off.", "The crystal lies 20 meV per atom above another structure of this formula, one built by analogy with a form of PrMgSn, in space group I4/mmm.", "This is the lowest state found from eight collinear starts. The list's distances and energies, per La, are from rougher runs with fewer k-points, on the structure relaxed from parallel spins. With the two compared states relaxed and with the full k-points, the best other state (spins opposed in none of the Ca–Ca pairs at 3.37 Å, all of La–La at 4.16 Å and none at 7.18 Å) lies 59 meV per La higher. Most of the moment lies outside the spheres of the atoms that count as magnetic, so these energies aren't couplings between those atoms' spins. The list leaves out further states, from +73 up."]}}